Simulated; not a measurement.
{"formula": "ZrVAl", "space_group": "Amm2", "property": "Bader charges", "method": {"name": "r²SCAN, with Bader's analysis of the density", "program": "our DFT code", "known_error": "In our tests on over 100 crystals, our DFT code's and VASP's mean charges of an element differed by 0.01 e in the median, and by about 0.3 e at most, in perchlorates, where our DFT code's match a calculation with all the electrons."}, "notes": ["Sites are numbered by element in the order of the structure's list, and are given only where an element's atoms differ by 0.05 e or more.", "A Bader charge is not an oxidation state: in a salt it's usually smaller, and in an alloy it also counts how the atoms share the space.", "Our own script averages the atoms' charges, and gives any maximum of the density on a bond between two like atoms of a non-metal or metalloid to those atoms.", "Electrons between the atoms, as in an electride, count as an atom's unless the density has a maximum there.", "The remaining notes are on the crystal's structure and ground state.", "r²SCAN can give a metal moments that are too large, or that the real one lacks, and can choose the wrong order.", "r²SCAN's large moments on V made several metals' volumes over 5% too large in our tests."], "values": {"mean_charges_e": {"Zr": 1.07, "V": -0.35, "Al": -0.72}, "charges_of_unlike_sites_e": {"V1": -0.38, "V2": -0.18, "V3": -0.43, "Al1": -0.68, "Al2": -0.76}, "mean_basin_volumes_Å3": {"Zr": 16.9, "V": 17.0, "Al": 19.0}}, "structure": {"cell": {"a": 8.721, "b": 5.311, "c": 9.138}, "sites": [["Zr", "4c", 0.1844, 0, 0], ["Zr", "4c", 0.3097, 0, 0.3351], ["V", "2a", 0, 0, 0.4943], ["V", "2b", 0.5, 0, 0.8358], ["V", "4d", 0, 0.2304, 0.2539], ["Al", "4c", 0.2452, 0, 0.67], ["Al", "4e", 0.5, 0.2439, 0.0816]], "relaxed_in": "r²SCAN", "starting_structure": "a calculated one from the Materials Project"}, "ground_state": {"method": "r²SCAN", "program": "our DFT code", "energy_above_hull_meV_per_atom": 61, "magnetic_order": "antiferromagnetic"}, "run_times": {"this_property": ["Our DFT code, r²SCAN single point with Bader charges (24 atoms, 240 k-points, spin-polarised): 2.3 min on 16 vCPUs (Intel Xeon)."]}}